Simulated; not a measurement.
{"formula": "Ba3Pd4In4", "space_group": "Immm", "property": "Bader charges", "method": {"name": "r²SCAN, with Bader's analysis of the density", "program": "our DFT code", "known_error": "In our tests on over 100 crystals, our DFT code's and VASP's mean charges of an element differed by 0.01 e in the median, and by about 0.3 e at most, in perchlorates, where our DFT code's match a calculation with all the electrons."}, "notes": ["Sites are numbered by element in the order of the structure's list, and are given only where an element's atoms differ by 0.05 e or more.", "A Bader charge is not an oxidation state: in a salt it's usually smaller, and in an alloy it also counts how the atoms share the space.", "Our own script averages the atoms' charges, and gives any maximum of the density on a bond between two like atoms of a non-metal or metalloid to those atoms.", "Electrons between the atoms, as in an electride, count as an atom's unless the density has a maximum there."], "values": {"mean_charges_e": {"Ba": 1.21, "Pd": -0.99, "In": 0.08}, "charges_of_unlike_sites_e": {"Ba1": 1.26, "Ba2": 1.18, "Pd1": -1.03, "Pd2": -0.94}, "mean_basin_volumes_Å3": {"Ba": 26.0, "Pd": 26.9, "In": 24.2}}, "structure": {"cell": {"a": 4.456, "b": 8.268, "c": 15.334}, "sites": [["Ba", "2a", 0, 0, 0], ["Ba", "4j", 0.5, 0, 0.3849], ["Pd", "4h", 0, 0.2236, 0.5], ["Pd", "4i", 0, 0, 0.2221], ["In", "8l", 0, 0.3067, 0.3224]], "relaxed_in": "r²SCAN", "starting_structure": "a calculated one from the Alexandria database"}, "ground_state": {"method": "r²SCAN", "program": "our DFT code", "energy_above_hull_meV_per_atom": 6, "magnetic_order": "none"}, "run_times": {"this_property": ["Our DFT code, r²SCAN single point with Bader charges (11 atoms, 384 k-points): 16 s on 16 vCPUs (AMD EPYC)."]}}